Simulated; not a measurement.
{"property": "binding of a point defect to a dislocation", "host": "GaAs", "host_structure": "zinc-blende", "dislocation": "perfect 60° dislocation", "burgers_vector": "1/2⟨110⟩, 4.01 Å long", "line": "⟨110⟩", "glide_plane": "{111}", "core": "Ga core", "form": "glide set, with a 5/7 ring and a single period (rings as seen along the line)", "defect": "Si in place of As", "series": ["Substitutes for As, and its vacancy, at the perfect 60° dislocation (Ga core) in GaAs, by defect", "Si in place of As at the dislocations of GaAs, by dislocation"], "definition": "The defect's energy in the perfect crystal less that at its best place found at the core, each over the same cell without it, so that a positive value means attraction. The defect is defined by the atoms added and removed, and may take any shape. The main value has the Fermi level at the middle of each method's own gap, and on each side the charge that HSE06 makes stable there, among those found. The cores' own bands keep their filling.", "cell": "A periodic cell of 576 atoms, 16.0 Å long along the line, has two straight dislocations of opposite sign. Each lies 20 Å from the nearest other, and the cell was strained to cancel its mean stress, except along the line. They were begun undissociated, and the cell is too small for widely split partials. The two cores are chemically unlike, and can carry opposite charges, which shifts each one's electrostatic potential. One dislocation takes the defect.", "method": "Plane-wave PAW DFT in our DFT code, at 0 K, with no vibrations or spin–orbit coupling. Every run has a cutoff of 330 eV (the middle of its fade, and below the program's default for many elements), with our DFT code's larger frozen core for As, and Gaussian smearing of 0.01 eV. r²SCAN relaxed the structures, at its own lattice. The values in HSE06 and a dielectric-dependent r²SCAN hybrid (8.6% exact exchange, which is 1/ε∞ in r²SCAN) are single points on those. Each supercell's energy follows our DFT code's search for lower electronic states, magnetic ones included. The reference is a perfect supercell of 576 atoms with the same length along the line. Forces are under 0.02 eV/Å, at the k-point (¼, ¼, ¼). Charged cells have Kumagai and Oba's correction, with r²SCAN's static permittivity (a mean of 13.7), and the two cells are aligned by the potential at the atoms farthest from the cores. A charge counts only where our own test finds its carriers bound to the defect, and not spread through the cell or along a core. A carrier that only a hybrid's own relaxation would trap is missed.", "search": "At the core the learned potential PET-MAD made 57 relaxations, from unlike sites and from random leaps. At each charge of the main search another learned potential relaxed 37 starts. DFT relaxed 11 structures: the lowest of those and some sites picked for their strain or bonding, and at other charges its own lowest and some with a bond opened. The perfect crystal was searched likewise, with 3 in DFT.", "known_errors": "This kind of calculation missed its small check against measurements. In Si, r²SCAN binds neutral O 44% and neutral B 90% more strongly than measured, and neutral Au 53% more weakly, though measurements average over sites. A weaker check of sites, mostly against images of nitride alloys, passed with 9 of 10: in eight cases in GaN, AlN and diamond (four from one experiment) r²SCAN puts the solute on the observed side of the core, as its size alone would, and in GaN it picks the dislocation that gathers more Al, but not the one that gathers more Mg. Binding energies in other hosts, and the charge levels, are unchecked. In 15 repeats, a cell with 1.8 times the atoms changed r²SCAN's binding by 0.025 eV (3%) on average, and by up to 0.08 eV (20%) for a charged dopant in GaAs. In 5, a longer line changed it by 0.016 eV (1%) on average. In 29 random cases, two searches from different seeds, one twice as wide and neither with exchanges of atoms, gave main values within 0.05 eV in 25. For a vacancy and an interstitial in SiC they differed by 0.6 and 0.7 eV (19 and 66%). In 6 cases the energy at some charge differed by over 0.1 eV, so the other charges and the levels are less sure. On 67 bindings in 14 semiconductors, r²SCAN in VASP differed by 0.024 eV (2%) on average, and at most by 0.18 eV (43%), for Cu in InP. That leaves out five in which VASP ended in another spin state, and those in which it gave no value. In 58 tests of r²SCAN, PBEsol and RPBE on small cells, these settings gave forces within 0.5% of those at 600 eV with the default cores.", "doubts": ["A charged defect's binding here includes the electrostatic potential of a charged line, which depends on the distance to the other core, and in a real crystal on its screening."], "charge": {"at_the_core": -1, "in_the_perfect_crystal": -1}, "binding_energy_eV": {"r²SCAN": 0.36, "HSE06": 0.4, "dielectric-dependent r²SCAN hybrid": 0.38}, "agreement": "All find attraction. They span 0.04 eV, or 11% of their mean size.", "by_charge": {"+1": {"r²SCAN at the core": "leaves holes in a band", "r²SCAN in the perfect crystal": "leaves holes in a band"}, "0": {"r²SCAN at the core": "leaves holes in a band", "r²SCAN in the perfect crystal": "leaves holes in a band"}, "−1": {"r²SCAN at the core": "4 Ga at 2.39–2.52 Å, 0.0 μB", "r²SCAN in the perfect crystal": "4 Ga at 2.37 Å, 0.0 μB", "binding_eV": {"r²SCAN": 0.36, "HSE06": 0.4}}}, "charge_levels": {"about": "Transitions between the charges that count, in eV above the perfect crystal's valence edge, so with no shallow, hydrogen-like ones. HSE06 has only the charges that r²SCAN makes stable in or near its gap, at the core or in the crystal. The core's are given only within the window in which the clean core stays neutral, as judged by the clean array's bands and by opening or forming a bond to trap two carriers, with like trials of one.", "r²SCAN": {"crystal's_gap": 0.96, "in_the_perfect_crystal": "none found", "window": [0.16, 0.72], "at_the_core": "none found", "binding_eV_with_the_Fermi_level_at_the_window's_ends": [0.36, 0.36]}, "HSE06": {"crystal's_gap": 1.36, "in_the_perfect_crystal": "none found", "window": [0.17, 1.08], "at_the_core": "none found", "binding_eV_with_the_Fermi_level_at_the_window's_ends": [0.4, 0.4]}}, "by_place": {"about": "r²SCAN's binding at each unlike place that it relaxed, with the charge −1 there and in the perfect crystal.", "columns": ["x from the core's middle (Å)", "y", "the clean site's volume (% over the crystal's)", "nearest atoms", "binding (eV)"], "rows": [[-0.1, -3.4, 15.2, "4 Ga at 2.39–2.52 Å", 0.36], [3.6, -3.6, 4.1, "4 Ga at 2.39–2.46 Å", 0.24], [-2.1, -0.3, 2.1, "4 Ga at 2.32–2.44 Å", 0.23], [3.0, -0.2, 1.6, "4 Ga at 2.34–2.45 Å", 0.15], [-9.8, 9.5, 0.2, "4 Ga at 2.37–2.38 Å", 0.06, "between the dislocations"], [-0.5, 3.1, -5.9, "4 Ga at 2.32–2.40 Å", -0.07]]}, "structures_in_r²SCAN": {"about": "Of the main states. Atoms are given in Å from the guest, with z along the line, and at the core y normal to {111}. The crystal's nearest neighbours are 2.45 Å apart. A Löwdin charge depends on its basis, and suits only a comparison of the two places.", "clean_core": {"period_ang": 4.01, "in_8.02_ang_of_line": {"rings_of_3_4_5_or_7_atoms": {"5": 2, "7": 6}, "atoms_without_their_four_usual_neighbours": {"Ga bonded to 2 As and 1 Ga": 2, "Ga bonded to 3 As and 1 Ga": 2}}, "shortest_and_longest_bonds_ang": {"Ga–As": [2.38, 2.65], "Ga–Ga": [2.42, 2.42]}, "least_and_greatest_bond_angle_deg": [93, 143]}, "at_the_core": {"ang_from_the_core's_middle": 3.4, "side": "away from the extra half-plane (stretched)", "clean_site's_Voronoi_volume_percent_over_the_crystal's": 15.2, "clean_site's_neighbours": {"Ga": 4}, "electron's_potential_energy_at_the_clean_site_over_the_far_atoms'_eV": -0.29, "nearest_atoms": "4 Ga at 2.39–2.52 Å", "ang_off_its_site": 0.02, "host_atoms_that_moved_over_0.3_bonds": 0, "Lowdin_charge_e": -0.05, "moment_added_to_the_cell_muB": 0.0, "charge_correction_eV": 0.04, "atoms": ["Si 0.00 0.00 0.00", "Ga -1.36 0.64 1.87", "Ga -0.03 -2.47 0.06", "Ga -1.32 0.64 -2.00", "Ga 2.41 0.66 0.28", "As 0.00 -0.01 4.00", "As -0.01 -0.01 -4.01", "As -2.08 3.06 1.58", "As 3.67 -0.21 -1.69", "As 1.14 -3.47 -1.89", "As -3.73 -0.22 1.87", "As 1.14 -3.46 2.09", "As -2.36 -3.49 0.00", "As -3.70 -0.22 -2.15", "As 3.67 -0.20 2.28", "As -2.06 3.05 -2.44"]}, "in_the_perfect_crystal": {"nearest_atoms": "4 Ga at 2.37 Å", "ang_off_its_site": 0.0, "host_atoms_that_moved_over_0.3_bonds": 0, "Lowdin_charge_e": -0.07, "moment_added_to_the_cell_muB": 0.0, "charge_correction_eV": 0.05, "atoms": ["Si 0.00 0.00 0.00", "Ga -1.12 0.79 -1.94", "Ga -1.12 0.79 1.94", "Ga 0.00 -2.37 0.00", "Ga 2.24 0.79 0.00", "As -0.01 0.01 4.00", "As 1.15 -3.28 1.99", "As -0.01 0.01 -4.00", "As 3.47 0.01 1.99", "As 2.32 3.26 0.00", "As -1.16 3.26 2.01", "As -2.30 -3.28 0.00", "As 1.15 -3.28 -1.99", "As -3.46 0.01 2.01", "As -3.46 0.01 -2.01", "As 3.47 0.01 -1.99", "As -1.16 3.26 -2.01"]}}, "run_times": ["r²SCAN relaxation of the host alone in the dipole's cell, with a search for lower electronic states, in our DFT code (576 atoms): 45 s on one H200.", "a search of a defect's sites and shapes, with the learned potential PET-MAD, 2 runs (576 atoms): 210 to 222 s each on 16 vCPUs (AMD EPYC).", "r²SCAN relaxation of the defect in the dipole's cell, with a search for lower electronic states, in our DFT code, 11 runs (576 atoms): 47 to 105 s each on one H100.", "relaxations with a learned potential, and not DFT, 6 runs (576 atoms): 3 to 7 s each on one shared H100.", "HSE06 single point of the defect in the dipole's cell, with a search for lower electronic states, in our DFT code (576 atoms): 100 s on one H100.", "HSE06 single point of the host alone in the dipole's cell, with a search for lower electronic states, in our DFT code (576 atoms): 92 s on one H200.", "r²SCAN relaxation of carriers that the clean core traps, in the dipole's cell, with a search for lower electronic states, in our DFT code, 5 runs (576 atoms): 67 to 129 s each on one H100.", "r²SCAN relaxation of carriers that the clean core traps, in the dipole's cell, with a search for lower electronic states, in our DFT code (576 atoms): 73 s on one H200.", "dielectric-dependent r²SCAN hybrid single point of the defect in the dipole's cell, with a search for lower electronic states, in our DFT code (576 atoms): 127 s on one H100.", "dielectric-dependent r²SCAN hybrid single point of the host alone in the dipole's cell, with a search for lower electronic states, in our DFT code (576 atoms): 111 s on one H200.", "r²SCAN relaxation of the host alone in the perfect supercell, with a search for lower electronic states, in our DFT code (576 atoms): 41 s on one H100.", "r²SCAN relaxation of the defect in the perfect supercell, with a search for lower electronic states, in our DFT code, 2 runs (576 atoms): 43 to 92 s each on one H200.", "r²SCAN relaxation of the defect in the perfect supercell, with a search for lower electronic states, in our DFT code (576 atoms): 58 s on one H100.", "HSE06 single point of the defect in the perfect supercell, with a search for lower electronic states, in our DFT code (576 atoms): 86 s on one H200.", "HSE06 single point of the host alone in the perfect supercell, with a search for lower electronic states, in our DFT code (576 atoms): 87 s on one H200.", "dielectric-dependent r²SCAN hybrid single point of the defect in the perfect supercell, with a search for lower electronic states, in our DFT code (576 atoms): 121 s on one H200.", "dielectric-dependent r²SCAN hybrid single point of the host alone in the perfect supercell, with a search for lower electronic states, in our DFT code (576 atoms): 114 s on one H200."]}